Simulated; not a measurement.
{"guest": "Ag", "face": "Pt(111)", "about": "Ag in place of Pt, from the face inwards. That bears on whether it gathers at the face of a growing film of Pt, or is buried in it.", "method": "Plane-wave PAW DFT in VASP 6.6.1, with its usual datasets at 450 eV. rev-vdW-DF2 made the structures, from the proposals of the learned potential PET-MAD. RPBE, BEEF-vdW and r²SCAN+rVV10 are single points on those, with all lengths scaled to each one's own lattice. The face is an ideal one, in a small cell with no other defect, and energies are electronic unless they say otherwise. The slab is Pt42, 11.4 Å thick with its lowest 14 atoms held, in a cell of 0.47 nm² by 24.9 Å. Its k-mesh is 3×3 for structures and 5×5 for energies, which are extrapolated from a Gaussian smearing of 0.2 eV, and have a dipole correction. The slab's runs have no spin, and each state was tested for a magnet from one start in rev-vdW-DF2. Against rev-vdW-DF2's, lengths are +1.0% in RPBE, +1.1% in BEEF-vdW, -0.4% in r²SCAN+rVV10. The guest is counted from solid Ag, and the atom that it replaces from solid Pt.", "search": "One Pt atom was replaced in each of 3 of its planes. At each site, PET-MAD relaxed 32 starts up to 1.5 Å off the site, and DFT the lowest one or two that stayed within 2.4 Å of it and left the other atoms on theirs. Any structure in which whole planes of the film had slid was set aside, even if lower, since these values are for the unfaulted film. The guest may be lower between the atoms, on top of the face, or where a neighbour has filled the site, none of which is sought here, and nor is any barrier.", "known_errors": ["Our check against measurements, mostly quoted ones, had only lone atoms in pure metals, with no halogen and only two on a lattice site. It added the interstitials' zero-point energies. For the deepest H's energy against the enthalpy of solution in the bulk, in 14 cases (H), rev-vdW-DF2 was off by a mean 0.11 eV (24% of their mean size), and by 21% in the changes between them, which met our mark. The first figure is 42% in RPBE, 52% in BEEF-vdW and 23% in r²SCAN+rVV10. For the face's state against the deepest, beside the enthalpy of segregation, in 15 cases (C, S, Si and H), rev-vdW-DF2 was off by a mean 0.29 eV (23% of their mean size), and by 56% in the changes between them, which missed our mark. The first figure is 25% in RPBE, 25% in BEEF-vdW and 30% in r²SCAN+rVV10. Those on a lattice site were off by 0.70 eV (50%) and 0.75 eV (79%), against measurements that we had marked beforehand as weak.", "In random samples, the differences between a case's states and tops moved by a mean 0.01 eV (1% of their mean size) and at most 0.10 eV, in 174 cases, with two more k-points each way in rev-vdW-DF2. Lone atoms' formation energies then moved by a mean 0.01 eV (1% of their mean size) and at most 0.14 eV, in 171 cases. The Bader charges' grid wasn't tested.", "Our DFT code, a second code with its own datasets, differed on the energies between states and tops by a mean 0.02 eV (1% of their mean size) and at most 0.14 eV, in 122 cases, and in r²SCAN+rVV10 by a mean 0.02 eV (1% of their mean size) and at most 0.15 eV, in 122 cases. It didn't repeat the formation energies.", "On lattice sites, a larger slab moved those differences in rev-vdW-DF2 by a mean 0.11 eV (13% of their mean size) and at most 0.53 eV, in 18 cases, and the formation energies by a mean 0.09 eV (5% of their mean size) and at most 0.59 eV, in 20 cases.", "Between the atoms, a larger slab moved those differences in rev-vdW-DF2 by a mean 0.08 eV (4% of their mean size) and at most 0.37 eV, in 9 cases, and the formation energies by a mean 0.05 eV (4% of their mean size) and at most 0.20 eV, in 9 cases.", "With three times the starts, on the same potential, 1 of 119 states and 1 of 15 tops were new or over 0.05 eV lower."], "sites": [{"site_under_the_outermost_atoms_Å": 0.0, "the_guest_lies": "in the site", "formation_energy_eV": {"rev-vdW-DF2": -0.28, "RPBE": -0.24, "BEEF-vdW": -0.28, "r²SCAN+rVV10": -0.3, "range": "0.06 eV, 22% of their mean size", "signs": "agree"}, "energy_over_that_at_4.6_Å_eV": {"rev-vdW-DF2": -0.39, "RPBE": -0.4, "BEEF-vdW": -0.4, "r²SCAN+rVV10": -0.34, "range": "0.06 eV, 16% of their mean size", "signs": "agree"}, "in_rev-vdW-DF2": {"move_off_the_site_Å": 0.3, "height_over_the_clean_face's_outermost_atoms_Å": 0.3, "nearest_neighbours_Å": {"Pt": [2.84, 2.84, 2.84, 2.85, 2.85, 2.85, 3.01, 3.01, 3.01]}, "bader_charge_e": 0.23, "largest_move_of_a_film_atom_Å": 0.06, "it_and_its_neighbours_Å": "Ag 0.00 0.00 0.30; Pt 2.13 -1.85 -0.02; Pt 0.53 2.77 -0.02; Pt -2.66 -0.92 -0.02; Pt 2.68 0.91 -0.02; Pt -0.55 -2.77 -0.02; Pt -2.13 1.86 -0.02; Pt -1.56 0.30 -2.25; Pt 0.52 -1.51 -2.25; Pt 1.05 1.20 -2.25"}}, {"site_under_the_outermost_atoms_Å": 2.3, "the_guest_lies": "in the site", "formation_energy_eV": {"rev-vdW-DF2": -0.03, "RPBE": 0.01, "BEEF-vdW": -0.02, "r²SCAN+rVV10": -0.12, "range": "0.13 eV, of values near zero", "signs": "too near zero to tell"}, "energy_over_that_at_4.6_Å_eV": {"rev-vdW-DF2": -0.15, "RPBE": -0.15, "BEEF-vdW": -0.15, "r²SCAN+rVV10": -0.16, "range": "0.01 eV, 7% of their mean size", "signs": "agree"}, "in_rev-vdW-DF2": {"move_off_the_site_Å": 0.04, "height_over_the_clean_face's_outermost_atoms_Å": -2.26, "nearest_neighbours_Å": {"Pt": [2.79, 2.79, 2.8, 2.8, 2.8, 2.8, 2.81, 2.81, 2.81, 2.82, 2.82, 2.82]}, "bader_charge_e": 0.28, "largest_move_of_a_film_atom_Å": 0.04, "it_and_its_neighbours_Å": "Ag 0.00 0.00 -2.26; Pt -2.65 -0.89 -2.31; Pt 2.10 -1.85 -2.31; Pt 0.55 2.74 -2.31; Pt -0.55 -2.74 -2.29; Pt 2.65 0.89 -2.29; Pt -2.10 1.85 -2.29; Pt 1.59 -0.31 0.03; Pt -0.53 1.53 0.03; Pt -1.07 -1.23 0.03; Pt -1.58 0.31 -4.57; Pt 0.53 -1.52 -4.57; Pt 1.06 1.22 -4.57"}}, {"site_under_the_outermost_atoms_Å": 4.6, "the_guest_lies": "in the site", "formation_energy_eV": {"rev-vdW-DF2": 0.11, "RPBE": 0.16, "BEEF-vdW": 0.12, "r²SCAN+rVV10": 0.04, "range": "0.12 eV, 112% of their mean size", "signs": "agree"}, "in_rev-vdW-DF2": {"move_off_the_site_Å": 0.01, "height_over_the_clean_face's_outermost_atoms_Å": -4.57, "nearest_neighbours_Å": {"Pt": [2.79, 2.79, 2.79, 2.8, 2.8, 2.8, 2.8, 2.8, 2.8, 2.8, 2.8, 2.8]}, "bader_charge_e": 0.26, "largest_move_of_a_film_atom_Å": 0.04, "it_and_its_neighbours_Å": "Ag 0.00 0.00 -4.57; Pt -0.54 -2.74 -4.56; Pt -2.10 1.84 -4.57; Pt 2.65 0.90 -4.57; Pt 1.06 1.22 -6.85; Pt -2.65 -0.90 -4.57; Pt -1.59 0.31 -6.85; Pt 0.55 2.74 -4.57; Pt 2.10 -1.85 -4.57; Pt 0.53 -1.53 -6.85; Pt -1.06 -1.22 -2.29; Pt 1.59 -0.31 -2.29; Pt -0.53 1.53 -2.29"}}], "run_times": ["rev-vdW-DF2 single points on a crystal at several volumes in VASP, 2 runs (1 atoms): 347 to 353 s each on 16 vCPUs (AMD EPYC, Intel Xeon).", "RPBE single points on a crystal at several volumes in VASP, 2 runs (1 atoms): 21 to 27 s each on 16 vCPUs (AMD EPYC).", "BEEF-vdW single points on a crystal at several volumes in VASP, 2 runs (1 atoms): 414 to 467 s each on 16 vCPUs (AMD EPYC).", "r²SCAN+rVV10 single points on a crystal at several volumes in VASP, 2 runs (1 atoms): 118 to 132 s each on 16 vCPUs (AMD EPYC).", "a search with the learned potential PET-MAD, 4 runs (42 atoms): 28 to 62 s each on 16 vCPUs (AMD EPYC, Intel Xeon).", "rev-vdW-DF2 relaxation of a slab in VASP, with the learned potential PET-MAD choosing the steps, 5 runs (42 atoms): 363 to 561 s each on 16 vCPUs (AMD EPYC, Intel Xeon).", "rev-vdW-DF2 single point on a slab in VASP, with Bader's charges by critic2, 4 runs (42 atoms): 371 to 485 s each on 16 vCPUs (AMD EPYC, Intel Xeon).", "RPBE, BEEF-vdW and r²SCAN+rVV10 single points on a slab in VASP, 4 runs (42 atoms): 2,227 to 3,746 s each on 16 vCPUs (AMD EPYC, Intel Xeon).", "rev-vdW-DF2 test for spin in VASP, 4 runs (42 atoms): 726 to 1,883 s each on 16 vCPUs (AMD EPYC, Intel Xeon)."]}